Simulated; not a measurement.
{"formula": "Li2Fe2Si4O11", "space_group": "P-1", "property": "magnetic ground state among collinear orders", "method": {"name": "r²SCAN+U (U = 2.5 eV on Fe)", "program": "dft", "known_error": "On oxides and halides with a U in our tests, it told rightly whether a magnet has a net moment or is an antiferromagnet in 158 of 184, missed measured ordered moments by 0.3 μB on average, and gave an order to 10 of 11 that really have none. Its competing phases and elements may have used any of our builds. Put on one zero, their energies agreed within 0.13 meV per atom in nine of ten, but about one magnetic run in fifty ended in another state."}, "notes": ["The moments are spins alone, and a site's is that within a sphere whose radius is about 0.4 of its atom's shortest bond.", "A label such as Fe1 counts that element's sites, in the structure's order.", "In our tests on oxides, the gap in r²SCAN with a U missed measured ones by 0.5 eV on average, and was about as often too wide as too narrow."], "caution": "Some of these results are doubtful; see the notes after them.", "values": {"magnetic_order": "ferromagnetic", "kind_of_order_is_decided_in_this_method": false, "net_moment_μB_per_formula_unit": 8.0, "magnetisation_T": 0.44, "site_moments_μB": {"Fe1": 3.43, "Fe2": 3.43, "O1": 0.07, "O4": 0.03, "O5": 0.04, "O7": 0.04, "O8": 0.05, "O9": 0.07}, "list_of_orders": [{"order": "spins opposed in none of the Fe1–Fe1 pairs at 3.26 Å, all of the Fe2–Fe2 pairs at 5.34 Å and all of the Fe1–Fe2 pairs at 6.53 Å", "energy_meV_per_magnetic_atom": -0.6}, {"order": "spins opposed in none of the Fe1–Fe1 pairs at 3.26 Å, none of the Fe2–Fe2 pairs at 5.34 Å and all of the Fe1–Fe2 pairs at 6.53 Å", "energy_meV_per_magnetic_atom": -0.4}, {"order": "spins opposed in none of the Fe1–Fe1 pairs at 3.26 Å, all of the Fe2–Fe2 pairs at 5.34 Å and none of the Fe1–Fe2 pairs at 6.53 Å", "energy_meV_per_magnetic_atom": -0.2}, {"order": "parallel spins", "energy_meV_per_magnetic_atom": 0}, {"order": "spins opposed in all of the Fe1–Fe1 pairs at 3.26 Å, none of the Fe2–Fe2 pairs at 5.34 Å and all of the Fe1–Fe2 pairs at 6.53 Å", "energy_meV_per_magnetic_atom": 1.0}]}, "structure": {"cell": {"a": 6.992, "b": 7.456, "c": 8.673, "alpha": 99.78, "beta": 101.13, "gamma": 103.85}, "sites": [["Li", "2i", 0.105, 0.2934, 0.1981], ["Li", "2i", 0.3719, 0.7593, 0.8434], ["Fe", "2i", 0.1262, 0.8835, 0.6027], ["Fe", "2i", 0.3818, 0.1236, 0.3906], ["Si", "2i", 0.0259, 0.7231, 0.2282], ["Si", "2i", 0.2578, 0.1111, 0.9671], ["Si", "2i", 0.2635, 0.4746, 0.5981], ["Si", "2i", 0.4618, 0.7269, 0.2311], ["O", "2i", 0.0832, 0.9104, 0.3708], ["O", "2i", 0.1009, 0.2423, 0.9375], ["O", "2i", 0.1054, 0.4589, 0.7197], ["O", "2i", 0.1758, 0.9054, 0.8451], ["O", "2i", 0.1796, 0.3114, 0.4352], ["O", "2i", 0.2159, 0.656, 0.1832], ["O", "2i", 0.3113, 0.1215, 0.1552], ["O", "2i", 0.3178, 0.6946, 0.5915], ["O", "2i", 0.4379, 0.086, 0.6264], ["O", "2i", 0.474, 0.2314, 0.9341], ["O", "2i", 0.4675, 0.4494, 0.7149]], "relaxed_in": "r²SCAN+U (U = 2.5 eV on Fe)", "starting_structure": "a calculated one from the Materials Project"}, "ground_state": {"method": "r²SCAN+U", "program": "dft", "energy_above_hull_meV_per_atom": 5}, "notes_on_the_results": {"notes": ["By their coarse meshes of k-points, the list's energies can be several meV off.", "Learned potentials relaxed some other structures of this formula and put them higher, and DFT didn't calculate them, so one may still be lower.", "The magnetic order is undecided, since the lowest states are too close to rank with confidence. One of them has opposed spins and no net moment, and the values are for another.", "No state is clearly lower than this one, of those found from 35 collinear starts. The list's distances and energies, per Fe, are from rougher runs with fewer k-points, on the structure relaxed from parallel spins. With the full k-points, and relaxed only where that promised a gain, the best other state lies 0.6 meV per Fe lower. That is so slight that parallel spins are shown by convention. The gap depends on the order: in r²SCAN+U and on the same k-points, another state, with opposed spins and no net moment, has a gap that is 0.10 eV wider. The list leaves out further states, from +1.0 up.", "The electrons with a U may settle in several states, and this is the lowest that a search found in this cell."]}}